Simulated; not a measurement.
{"formula": "Ca2YIn9", "space_group": "P4/mmm", "property": "plasma frequency and Fermi velocity", "method": {"name": "r²SCAN", "program": "The DFT code and BoltzTraP2 26.3.1", "known_error": "In our tests on 28 metals, its plasma frequencies missed the measured ones by 13% in the median and were mostly too high, most of all in the magnets Fe and FeSn, at 1.7 and 2.6 times the measured."}, "notes": ["BoltzTraP2 interpolated the bands from 1125 irreducible k-points. The sums over the Fermi surface are at 300 K, without spin–orbit coupling. The plasma frequency is Drude's, unscreened. All electrons are taken to have one mean free path λ, which isn't calculated. Correlations that make electrons heavier are left out."], "structure": {"cell": {"a": 4.654, "c": 13.992}, "sites": [["Ca", "2g", 0, 0, 0.3314], ["Y", "1a", 0, 0, 0], ["In", "1c", 0.5, 0.5, 0], ["In", "2e", 0, 0.5, 0.5], ["In", "2h", 0.5, 0.5, 0.3324], ["In", "4i", 0, 0.5, 0.1652]], "relaxed_in": "r²SCAN", "starting_structure": "a calculated one from the Alexandria database"}, "values": {"plasma_frequency_eV": 6.18, "rms_fermi_velocity_1e5_m_per_s": 9.14, "resistivity_times_mean_free_path_1e-16_ohm_m2": 12.6, "lowest_plasma_frequency_eV": 6.01, "highest_plasma_frequency_eV": 6.26, "resistivity_times_mean_free_path_along_best_axis_1e-16_ohm_m2": 12.2, "resistivity_times_mean_free_path_along_worst_axis_1e-16_ohm_m2": 13.3}, "ground_state": {"method": "r²SCAN", "program": "dft", "energy_above_hull_meV_per_atom": 23, "magnetic_order": "none"}, "notes_on_the_results": {"notes": ["The plasma frequency is 6.26 eV in the ab plane and 6.01 along c, with a root mean square of 6.18. On their own k-mesh, these sums have 0.44 states per eV and atom at the Fermi level.", "The resistivity times λ is 12.2 × 10⁻¹⁶ Ω m² in the ab plane and 13.3 along c, with a harmonic mean of 12.6."]}, "run_times": {"this_property": ["r²SCAN single point with band energies (12 atoms, 144 k-points, bands at 40 k-points): 25 s on 4 vCPUs (AMD EPYC).", "r²SCAN single point with band energies, 8 runs (12 atoms, 144 k-points): from 14 s (bands at 84 k-points) to 50 s (bands at 1,125 k-points) on 16 vCPUs (AMD EPYC), summing to 4.4 min.", "BoltzTraP2, band interpolation and Boltzmann transport, 5 runs (12 atoms, 8 bands): from 8 s (40 irreducible k-points) to 17 s (1,125 irreducible k-points) on 4 vCPUs (Intel Xeon), summing to 58 s.", "Together these used 75 vCPU-minutes."]}}